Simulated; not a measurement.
{"material": "amorphous Hf₀.₆Y₀.₄O₁.₈ on SiGe₃", "family": "amorphous insulators on silicon, germanium and other cubic channels", "design": {"channel": "SiGe3", "host": "Hf", "guest": "Y", "share": 0.4, "nitrogen": 0}, "what": "band alignment of amorphous Hf₀.₆Y₀.₄O₁.₈ and SiGe₃(001), as the mean of 10 stacks", "method": "A stack is periodic, with two abrupt interfaces on SiGe₃(001), and has no native oxide, interlayer, hydrogen or fixed charge. The insulator has just enough extra anions to take the electrons of the faces' cut bonds. The channel is an unstrained, ordered cell of eight atoms, and not a random alloy. The insulator was melted and quenched between the faces by the learned potential PET-MAD, with every mass set to 25 u, under restraints that keep the channel whole, its back bonds free of anions, the anions apart and the film unpolarised. Then r²SCAN relaxed it for up to about eight steps at one k-point, with the channel's inner planes held, and lined up the two sides by the potentials at their atoms. The insulator's edges are medians over 6 cells of the glass alone, which PET-MAD quenched and r²SCAN relaxed. They are from PBE0 with 1/ε∞ of exact exchange, in one snapshot of PET-MAD's zero-point and 300 K vibrations. The channel's edges are HSE06's at r²SCAN's lattice, with the valence edge raised as spin–orbit coupling raises r²SCAN's. The code is our DFT code, but for the channel's lattice and spin–orbit shift and the glass's ε∞, which are VASP's. The optical permittivity is from r²SCAN in VASP.", "check_against_measurements": {"summary": "This method failed its check, against internal photoemission from one group on 12 channels and photoemission from seven groups on silicon. Between channels, a change in the insulator's conduction edge over the channel's valence edge was 0.68 eV off (root mean square), where 0.5 was allowed and predicting no change gives 0.70. A change of insulator was 0.69 eV off for electrons, against 0.64, and 0.87 for holes, against 0.92. Without silica, both were about twice as far off as predicting no change. Against internal photoemission, the conduction edges of insulators other than silica lay 0.5 eV too low on silicon, on average, and 0.5 eV too high on germanium. Barriers for holes were 0.7 eV too high on average, and Al₂O₃'s and HfO₂'s on silicon 0.9 to 2.3 eV too high. Nine of the alloy channels weren't compared, SiGe among them. The channel's gap, which the barrier for electrons subtracts, is unchecked, as are the density, the permittivity and the bonds.", "properties": {}}, "caveats": ["The potential feels no long-range field, and it sets where the ions near the interface end up, and so the interface's dipole. Melting eight pairs again in r²SCAN moved their mean barriers by up to 0.7 eV, and the standard errors leave that out.", "A stack has a gap if r²SCAN gives it over 0.3 eV at its one k-point. The others are averaged in, and the mean is unsound if they are the majority.", "By our own rule, a cell is partly crystallised if its cations' strongest Bragg peak is over half a perfect crystal's. Glassy ones have 0.15 to 0.4 of it, and some lie between.", "The hybrid's gaps of these glasses can miss those of real films by about 2 eV either way. Silica's is 9.9 eV against a measured 8.9 (Afanas'ev and Stesmans, 2000)."], "percent_of_stacks_with_a_gap": 90.0, "channel_gap_ev": 0.817, "values": {"electron_barrier_ev": 2.504, "hole_barrier_ev": 2.902, "insulator_gap_ev": 6.224, "density_g_cm3": 7.385, "optical_permittivity": 3.933}, "standard_errors_of_sampling": {"electron_barrier_ev": 0.078, "hole_barrier_ev": 0.07, "insulator_gap_ev": 0.034, "density_g_cm3": 0.122, "optical_permittivity": 0.044}, "standard_deviation_between_stacks_ev": 0.195, "with_the_glass_edges_from": {"r2scan": {"electron_barrier_ev": 1.938, "hole_barrier_ev": 1.889}, "hse06": {"electron_barrier_ev": 2.256, "hole_barrier_ev": 2.602}, "dielectric_dependent_pbe0_at_rest": {"electron_barrier_ev": 2.638, "hole_barrier_ev": 3.0}}, "partly_crystallised_but_counted_with_the_rest": {"stacks": "0 of 10", "cells_of_the_glass": "0 of 6"}, "definitions": "The barrier for holes is the channel's valence edge less the insulator's, and that for electrons is the insulator's conduction edge less the channel's. By our own rule, the glass's valence edge passes over one filled level for every 20 anions, which in oxides usually puts it 0.2 to 0.7 eV under the highest, and with nitrogen can put it further. Its conduction edge passes over up to as many empty levels that are spread over fewer than ten atoms.", "run_times": ["r²SCAN and HSE06 on the channel's crystal in our DFT code (8 atoms): 227 s on 16 vCPUs (AMD EPYC).", "melt, quench and vibrations of the glass with PET-MAD, 6 runs (98 atoms): 840 to 2,574 s each on 4 vCPUs (AMD EPYC, Intel Xeon).", "r²SCAN relaxation of the glass in our DFT code, 6 runs (98 atoms): 110 to 1,325 s each on 16 vCPUs (AMD EPYC, Intel Xeon).", "levels of the glass in our DFT code, once with HSE06 and twice with dielectric-dependent PBE0, 6 runs (98 atoms): 412 to 1,794 s each on 16 vCPUs (AMD EPYC, Intel Xeon).", "melt and quench of the insulator on the channel with PET-MAD, 10 runs (216 atoms): 558 to 993 s each on 16 vCPUs (AMD EPYC, Intel Xeon).", "r²SCAN relaxation of the stack in our DFT code, 10 runs (216 atoms): 238 to 813 s each on 16 vCPUs (AMD EPYC, Intel Xeon)."]}